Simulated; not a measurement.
{"formula": "VFeZn", "space_group": "I4mm", "property": "plasma frequency and Fermi velocity", "method": {"name": "r²SCAN", "program": "The DFT code and BoltzTraP2 26.3.1", "known_error": "In our tests on 28 metals, its plasma frequencies missed the measured ones by 13% in the median and were mostly too high, most of all in the magnets Fe and FeSn, at 1.7 and 2.6 times the measured."}, "notes": ["BoltzTraP2 interpolated the bands from 444 irreducible k-points. The sums over the Fermi surface are at 300 K, without spin–orbit coupling. The plasma frequency is Drude's, unscreened. All electrons are taken to have one mean free path λ, which isn't calculated. Correlations that make electrons heavier are left out.", "These are the figures of the magnetic order that is given, and can change much with that order.", "The remaining notes are on the crystal's structure and ground state.", "r²SCAN puts the magnetic metals Cr, Fe and Co too low in energy beside many of their compounds, so one that has been made can seem unstable, most of all where that element is among its competing phases.", "r²SCAN can give a metal moments that are too large, or that the real one lacks, and can choose the wrong order.", "r²SCAN's large moments on V made several metals' volumes over 5% too large in our tests."], "caution": "The crystal's structure or ground state is in some doubt; see the notes after the results.", "values": {"plasma_frequency_eV": 3.39, "rms_fermi_velocity_1e5_m_per_s": 2.89, "resistivity_times_mean_free_path_1e-16_ohm_m2": 13.7, "lowest_plasma_frequency_eV": 2.59, "highest_plasma_frequency_eV": 3.73, "resistivity_times_mean_free_path_along_best_axis_1e-16_ohm_m2": 11.9, "resistivity_times_mean_free_path_along_worst_axis_1e-16_ohm_m2": 19.8, "spin_polarisation_of_current_percent": -5}, "structure": {"cell": {"a": 3.09, "c": 8.268}, "sites": [["V", "2a", 0, 0, 0], ["Fe", "2a", 0, 0, 0.351], ["Zn", "2a", 0, 0, 0.6804]], "relaxed_in": "r²SCAN", "starting_structure": "a calculated one from the Alexandria database"}, "ground_state": {"method": "r²SCAN", "program": "dft", "energy_above_hull_meV_per_atom": 83, "magnetic_order": "ferrimagnetic", "kind_of_order_is_decided_in_this_method": false}, "notes_on_the_results": {"notes": ["The plasma frequency is 3.73 eV in the ab plane and 2.59 along c, with a root mean square of 3.39.", "The resistivity times λ is 11.9 × 10⁻¹⁶ Ω m² in the ab plane and 19.8 along c, with a harmonic mean of 13.7.", "The mean plasma frequency is 2.34 eV for the majority spin and 2.46 eV for the minority spin, which add in squares. In these sums the two spins have 0.12 and 0.58 states per eV and atom, with root-mean-square velocities of 4.88 and 2.29 × 10⁵ m/s. With one relaxation time, the current's spin polarisation is 5%, in favour of the minority spin.", "The remaining notes are on the crystal's structure and ground state.", "The magnetic order is undecided, since the lowest states are too close to rank with confidence."]}, "run_times": {"this_property": ["r²SCAN single point with band energies, 3 runs (3 atoms, 5,400 k-points, spin-polarised): from 63 s (bands at 180 k-points) to 1.8 min (bands at 320 k-points) on 4 vCPUs (Intel Xeon), summing to 4.1 min.", "BoltzTraP2, band interpolation and Boltzmann transport, 2 runs (3 atoms, 5 bands): 6 s (180 irreducible k-points) and 7 s (444 irreducible k-points) on 4 vCPUs (AMD EPYC).", "Together these used 17 vCPU-minutes."]}}